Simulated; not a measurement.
{"material": "HfO2 with In on 18.8% of the cation sites and compensating vacancies on 4.69% of the O sites, stress-free", "wanted": "its permittivity, stiffness and piezoelectric constants", "series": ["HfO2 with 6 X on cation sites and 3 anion vacancies, in a cell of 32 formula units, stress-free: the element X changes", "HfO2 with 2n In on cation sites and n anion vacancies, in a cell of 32 formula units, stress-free: the number n changes"], "method": "Plane-wave PAW DFT in our DFT code, at 0 K, in a neutral periodic cell of 32 formula units, Hf26In6O61, with a smooth cutoff centred at 570 eV (510 in HSE06). Structures were searched with the learned potential PET-MAD, and relaxed on the forces of r²SCAN+rVV10. The cations are in one fixed quasi-random arrangement. Vacancies and guest anions are on the lowest sites that a search of each stress-free phase found. The search for the tetragonal phase leans against forms in which Hf and Zr lose their eighth bond, so such a form can lie lower. The cell's edges are relaxed and its angles held, but for the monoclinic one. Values in r²SCAN, PBEsol, LDA and HSE06 are each relaxed again in that functional, on its own lattice. Gaps are between the last filled and the first empty level on four k-points that include Γ, after a search for lower electronic states. Optical permittivities and Born charges are by perturbation theory, on k-points that our DFT code refines. The ions' harmonic response, the stiffness and the Berry phases are by finite differences on the k-point (¼, ¼, ¼), and in HSE06 on those four points.", "definitions": "Permittivities are relative and at fixed strain, stiffnesses are at fixed field, and piezoelectric constants are the proper ones. All are those of one domain, with no part from moving walls, hopping defects or a change of phase. Axes 1, 2 and 3 are x, y and z, which lie along or near each cell's a, b and c. In the polar phase a is the long axis, and c points along the polarisation as counted from the fluorite structure. The tetragonal phase has a cell like the fluorite's, and its fourfold axis is that of its largest shift, which is usually a. d33f is along c, with the plane across it clamped. A mean is a third of the trace. The effective polar frequency is that at which one vibration with all the Born charges' strength would give the ions' part of the permittivity. The shifts are means along axis 3, for a field or a strain along it, and linearity is tested only there. Coordinations are Hoppe's effective ones.", "known_errors": ["Mean errors of r²SCAN+rVV10 against measurements at room temperature, with marks that were set beforehand: monoclinic and polar fluorites' static permittivity, 17% on 4 values (mark 25%); bulk yttria-stabilised zirconia's static permittivity, 21% on 4 values (mark 20%) and 44% on 1 change with doping, which misses; doped tetragonal and cubic films' static permittivity, 41% on 6 values (mark 25%), which misses; yttria-stabilised zirconia's optical permittivity, 9% on 1 value (mark 10%).", "For HfO2 and its alloys alone, the sizes were off by these amounts: static permittivity −31 to +145% (8 values).", "For ZrO2 and its alloys alone, the sizes were off by these amounts: static permittivity −11 to +27% (6 values); optical permittivity +9% (1 value).", "Laboratories differ by up to about half on these permittivities. Stiffnesses, piezoelectric constants, strained films and uncompensated vacancies weren't checked against measurements.", "Against denser k-meshes, in one or two doped cells, the semilocal permittivities, stiffnesses and e33 moved by 0.2% at most, and the shears' e by under 2%, but the one k-point splits tetragonal HfO2's two equal principal values by up to 6%.", "In 16 polar cells VASP, along our DFT code's patterns of shifts, differed on average by 2.9% in the ions' part of ε33, 3.7% in e33 and 0.6% in C33.", "In 3 doped hafnias, the standard deviation between two or three quasi-random arrangements was 0 to 2% in the monoclinic phase's mean static permittivity, 1 to 5% in the polar one's, 18 to 39% in the tetragonal one's and 7 to 43% in e33.", "In 5 doped zirconias, the standard deviation between two or three quasi-random arrangements was 0 to 1% in the monoclinic phase's mean static permittivity, 1 to 10% in the polar one's, 2 to 7% in the tetragonal one's and 3 to 32% in e33."], "doubts": ["Some of these results are doubtful; see the notes after them."], "phases": {"polar orthorhombic (Pca2₁)": {"mean_static_permittivity": {"r²SCAN+rVV10": 23.1, "r²SCAN": 23.2, "PBEsol": 24.4, "LDA": 25.7, "HSE06": 23.0}, "static_permittivity_11_22_33": {"r²SCAN+rVV10": [19.7, 22.4, 27.2], "r²SCAN": [20.4, 23.3, 25.8], "PBEsol": [21.2, 24.2, 27.8], "LDA": [20.2, 23.4, 33.5], "HSE06": [20.1, 22.9, 26.1]}, "mean_optical_permittivity": {"r²SCAN+rVV10": 4.63, "r²SCAN": 4.6, "PBEsol": 5.05, "LDA": 5.06, "HSE06": 4.32}, "e33_C_per_m2": {"r²SCAN+rVV10": 0.21, "r²SCAN": 0.05, "PBEsol": 0.11, "LDA": 0.58, "HSE06": 0.09}, "e31_C_per_m2": {"r²SCAN+rVV10": 0.0, "r²SCAN": -0.65, "PBEsol": -0.26, "LDA": 1.05, "HSE06": -0.68}, "e32_C_per_m2": {"r²SCAN+rVV10": -0.32, "r²SCAN": -0.51, "PBEsol": -0.4, "LDA": -0.04, "HSE06": -0.54}, "e15_C_per_m2": {"r²SCAN+rVV10": 0.13, "r²SCAN": 0.06, "PBEsol": 0.1, "LDA": 0.3, "HSE06": 0.06}, "e24_C_per_m2": {"r²SCAN+rVV10": 0.82, "r²SCAN": 0.83, "PBEsol": 0.84, "LDA": 0.94, "HSE06": 0.82}, "d33_pm_per_V": {"r²SCAN+rVV10": 1.1, "r²SCAN": 1.1, "PBEsol": 1.0, "LDA": 1.5, "HSE06": 1.2}, "d31_pm_per_V": {"r²SCAN+rVV10": 0.4, "r²SCAN": -1.9, "PBEsol": -0.6, "LDA": 4.3, "HSE06": -2.1}, "d32_pm_per_V": {"r²SCAN+rVV10": -1.0, "r²SCAN": -1.0, "PBEsol": -1.0, "LDA": -1.4, "HSE06": -1.1}, "d15_pm_per_V": {"r²SCAN+rVV10": 2.5, "r²SCAN": 1.2, "PBEsol": 2.1, "LDA": 6.1, "HSE06": 1.1}, "d24_pm_per_V": {"r²SCAN+rVV10": 12.6, "r²SCAN": 12.7, "PBEsol": 13.8, "LDA": 16.4, "HSE06": 12.8}, "d33f_pm_per_V": {"r²SCAN+rVV10": 0.85, "r²SCAN": 0.22, "PBEsol": 0.49, "LDA": 2.24, "HSE06": 0.35}, "C11_C22_C33_GPa": {"r²SCAN+rVV10": [338, 382, 394], "r²SCAN": [328, 376, 390], "PBEsol": [322, 360, 373], "LDA": [338, 384, 394], "HSE06": [319, 378, 391]}, "C23_C13_C12_GPa": {"r²SCAN+rVV10": [133, 106, 130], "r²SCAN": [131, 103, 125], "PBEsol": [128, 105, 125], "LDA": [138, 112, 135], "HSE06": [128, 96, 119]}, "C44_C55_C66_GPa": {"r²SCAN+rVV10": [66, 53, 92], "r²SCAN": [66, 52, 89], "PBEsol": [61, 51, 87], "LDA": [59, 54, 91], "HSE06": [65, 49, 85]}, "Hill_bulk_and_shear_moduli_GPa": {"r²SCAN+rVV10": [203, 87], "r²SCAN": [199, 85], "PBEsol": [195, 81], "LDA": [206, 84], "HSE06": [195, 83]}, "gap_eV": {"r²SCAN+rVV10": 3.41, "r²SCAN": 3.44, "PBEsol": 2.82, "LDA": 2.86, "HSE06": 4.53}, "lattice_constants_A": {"r²SCAN+rVV10": [5.199, 5.059, 5.09], "r²SCAN": [5.217, 5.071, 5.104], "PBEsol": [5.202, 5.061, 5.091], "LDA": [5.15, 5.019, 5.047], "HSE06": [5.217, 5.073, 5.103]}, "what_explains_them_in_r²SCAN+rVV10": {"volume_per_cation_site_A3": 33.46, "density_g_per_cm3": 9.778, "by_element": {"In": {"coordination": 6.0, "bond_A": 2.183, "bader_charge_e": 2.0, "mean_born_charge_e": 3.54, "shift_against_O_pm_per_MV_per_cm": 1.09, "shift_against_O_pm_per_percent_of_strain": -0.39}, "Hf": {"coordination": 6.5, "bond_A": 2.124, "bader_charge_e": 2.72, "mean_born_charge_e": 5.12, "shift_against_O_pm_per_MV_per_cm": 1.03, "shift_against_O_pm_per_percent_of_strain": -0.03}, "O": {"coordination": 3.4, "bond_A": 2.133, "bader_charge_e": -1.36, "mean_born_charge_e": -2.53}}, "largest_shear_stress_that_the_held_shape_leaves_GPa": 0.6, "anions'_mean_polar_shift_A": 0.215, "vacancies'_and_guest_anions'_sites": [{"what": "anion vacancy", "bonded_sites": ["Hf", "In", "In"], "nearest_dopant_A": 2.0, "nearest_vacancy_A": 3.0}, {"what": "anion vacancy", "bonded_sites": ["Hf", "Hf", "Hf"], "nearest_dopant_A": 3.5, "nearest_vacancy_A": 5.1}, {"what": "anion vacancy", "bonded_sites": ["Hf", "In", "In"], "nearest_dopant_A": 2.0, "nearest_vacancy_A": 3.0}], "effective_polar_frequency_per_cm": 276, "ions'_part_of_the_permittivity_33": {"linear": 22.6, "between fields of ±1 MV/cm": 22.9}, "with_the_ions_clamped": {"e33_C_per_m2": 0.46, "C33_GPa": 439}, "ions'_part_of_e33_C_per_m2": {"linear": -0.25, "between strains of ±0.5%": -0.25}}}, "tetragonal (P4₂/nmc)": {"mean_static_permittivity": {"r²SCAN+rVV10": 23.2, "r²SCAN": 24.3, "PBEsol": 25.1, "LDA": 23.5, "HSE06": 23.5}, "static_permittivity's_principal_values": {"r²SCAN+rVV10": [21.6, 22.8, 25.2], "r²SCAN": [22.2, 23.8, 26.8], "PBEsol": [23.1, 24.7, 27.5], "LDA": [22.0, 23.3, 25.2], "HSE06": [21.5, 23.3, 25.7]}, "mean_optical_permittivity": {"r²SCAN+rVV10": 4.66, "r²SCAN": 4.64, "PBEsol": 5.09, "LDA": 5.1, "HSE06": 4.36}, "Hill_bulk_and_shear_moduli_GPa": {"r²SCAN+rVV10": [225, 89]}, "gap_eV": {"r²SCAN+rVV10": 3.57, "r²SCAN": 3.6, "PBEsol": 2.95, "LDA": 3.01, "HSE06": 4.64}, "lattice_constants_A": {"r²SCAN+rVV10": [5.105, 5.083, 5.1], "r²SCAN": [5.12, 5.095, 5.112], "PBEsol": [5.108, 5.083, 5.101], "LDA": [5.061, 5.039, 5.057], "HSE06": [5.12, 5.094, 5.111]}, "share_of_Hf_and_Zr_with_eight_bonds_of_those_that_vacancies_allow": {"r²SCAN+rVV10": 0.43, "r²SCAN": 0.43, "PBEsol": 0.43, "LDA": 0.43, "HSE06": 0.43}, "what_explains_them_in_r²SCAN+rVV10": {"volume_per_cation_site_A3": 33.09, "density_g_per_cm3": 9.89, "by_element": {"In": {"coordination": 6.3, "bond_A": 2.201, "bader_charge_e": 2.0, "mean_born_charge_e": 3.56, "shift_against_O_pm_per_MV_per_cm": 0.83}, "Hf": {"coordination": 6.8, "bond_A": 2.137, "bader_charge_e": 2.73, "mean_born_charge_e": 5.15, "shift_against_O_pm_per_MV_per_cm": 0.76}, "O": {"coordination": 3.5, "bond_A": 2.149, "bader_charge_e": -1.36, "mean_born_charge_e": -2.54}}, "largest_shear_stress_that_the_held_shape_leaves_GPa": 0.5, "anions'_mean_tetragonal_shift_along_a_b_c_A": [0.12, 0.03, 0.14], "vacancies'_and_guest_anions'_sites": [{"what": "anion vacancy", "bonded_sites": ["Hf", "Hf", "In", "In"], "nearest_dopant_A": 2.1, "nearest_vacancy_A": 3.3}, {"what": "anion vacancy", "bonded_sites": ["Hf", "Hf", "Hf", "Hf"], "nearest_dopant_A": 4.0, "nearest_vacancy_A": 5.7}, {"what": "anion vacancy", "bonded_sites": ["Hf", "In", "In", "In"], "nearest_dopant_A": 2.1, "nearest_vacancy_A": 3.3}], "effective_polar_frequency_per_cm": 277, "ions'_part_of_the_permittivity_33": {"linear": 19.4, "between fields of ±1 MV/cm": 19.5}}}, "monoclinic (P2₁/c)": {"mean_static_permittivity": {"r²SCAN+rVV10": 16.1, "r²SCAN": 16.4, "PBEsol": 17.1, "LDA": 16.3, "HSE06": 15.9}, "static_permittivity's_principal_values": {"r²SCAN+rVV10": [13.8, 16.7, 17.8], "r²SCAN": [14.1, 17.0, 18.2], "PBEsol": [14.6, 17.7, 18.9], "LDA": [14.0, 16.8, 18.1], "HSE06": [13.7, 16.5, 17.5]}, "mean_optical_permittivity": {"r²SCAN+rVV10": 4.44, "r²SCAN": 4.41, "PBEsol": 4.82, "LDA": 4.84, "HSE06": 4.14}, "Hill_bulk_and_shear_moduli_GPa": {"r²SCAN+rVV10": [195, 89]}, "gap_eV": {"r²SCAN+rVV10": 3.94, "r²SCAN": 3.97, "PBEsol": 3.38, "LDA": 3.43, "HSE06": 5.06}, "lattice_constants_A": {"r²SCAN+rVV10": [5.292, 5.142, 5.163], "r²SCAN": [5.313, 5.161, 5.172], "PBEsol": [5.299, 5.148, 5.165], "LDA": [5.249, 5.101, 5.123], "HSE06": [5.317, 5.169, 5.169]}, "what_explains_them_in_r²SCAN+rVV10": {"angles_deg": [90.0, 90.0, 99.0], "volume_per_cation_site_A3": 34.69, "density_g_per_cm3": 9.432, "by_element": {"In": {"coordination": 5.8, "bond_A": 2.158, "bader_charge_e": 2.0, "mean_born_charge_e": 3.48, "shift_against_O_pm_per_MV_per_cm": 0.5}, "Hf": {"coordination": 6.5, "bond_A": 2.119, "bader_charge_e": 2.72, "mean_born_charge_e": 5.03, "shift_against_O_pm_per_MV_per_cm": 0.49}, "O": {"coordination": 3.4, "bond_A": 2.126, "bader_charge_e": -1.35, "mean_born_charge_e": -2.49}}, "largest_shear_stress_that_the_held_shape_leaves_GPa": 1.2, "vacancies'_and_guest_anions'_sites": [{"what": "anion vacancy", "bonded_sites": ["Hf", "Hf", "In"], "nearest_dopant_A": 2.1, "nearest_vacancy_A": 4.0}, {"what": "anion vacancy", "bonded_sites": ["Hf", "In", "In"], "nearest_dopant_A": 2.1, "nearest_vacancy_A": 4.0}, {"what": "anion vacancy", "bonded_sites": ["Hf", "Hf", "In"], "nearest_dopant_A": 2.1, "nearest_vacancy_A": 5.6}], "effective_polar_frequency_per_cm": 340, "ions'_part_of_the_permittivity_33": {"linear": 12.0, "between fields of ±1 MV/cm": 12.0}}}}, "changes": {"from": "HfO2, stress-free", "the polar phase's mean static permittivity": {"r²SCAN+rVV10": 2.2, "r²SCAN": 1.6, "PBEsol": 2.1, "LDA": 4.6, "HSE06": 2.2, "methods_agree_on_the_sign": "yes"}, "the polar phase's e33, in C/m²": {"r²SCAN+rVV10": 1.61, "r²SCAN": 1.32, "PBEsol": 1.45, "LDA": 2.05, "HSE06": 1.39, "methods_agree_on_the_sign": "yes"}, "the polar phase's d33 with its plane clamped, in pm/V": {"r²SCAN+rVV10": 4.27, "r²SCAN": 3.32, "PBEsol": 3.91, "LDA": 5.88, "HSE06": 3.46, "methods_agree_on_the_sign": "yes"}, "the tetragonal phase's mean static permittivity": {"r²SCAN+rVV10": -56.4, "r²SCAN": -97.8, "PBEsol": -60.3, "LDA": -32.7, "HSE06": -57.8, "methods_agree_on_the_sign": "yes"}, "the monoclinic phase's mean static permittivity": {"r²SCAN+rVV10": -1.2, "r²SCAN": -1.2, "PBEsol": -1.1, "LDA": -1.2, "HSE06": -1.1, "methods_agree_on_the_sign": "yes"}}, "r²SCAN+rVV10_structure_of_the_polar_phase": {"cell_A": [[10.397, 0.0, 0.0], [0.0, 10.118, 0.0], [0.0, 0.0, 10.18]], "fractional_positions": {"In": "0.9836 0.9988 0.9978; 0.7559 0.4868 0.7528; 0.5008 0.7566 0.7492; 0.4813 0.4840 0.4890; 0.5112 0.2544 0.2490; 0.2485 0.4963 0.7387", "Hf": "0.9930 0.9957 0.4966; 0.0209 0.7527 0.7538; 0.0211 0.7598 0.2482; 0.9828 0.4929 0.0001; 0.9791 0.4856 0.5057; 0.0081 0.2565 0.7574; 0.0194 0.2575 0.2490; 0.7680 0.9655 0.7312; 0.7676 0.9974 0.2518; 0.7339 0.7631 0.0070; 0.7595 0.7546 0.4811; 0.7664 0.4913 0.2583; 0.7414 0.2647 0.0179; 0.7330 0.2554 0.5050; 0.4858 0.9948 0.0049; 0.4901 0.9958 0.4991; 0.5160 0.7615 0.2535; 0.4994 0.4899 0.0034; 0.4895 0.2639 0.7409; 0.2656 0.9947 0.7531; 0.2678 0.9921 0.2526; 0.2357 0.7608 0.0053; 0.2415 0.7593 0.5041; 0.2672 0.4944 0.2449; 0.2372 0.2635 0.9987; 0.2284 0.2594 0.5003", "O": "0.8571 0.8330 0.8578; 0.8988 0.8520 0.6168; 0.8762 0.8615 0.3662; 0.8810 0.8513 0.1205; 0.9323 0.5877 0.8237; 0.8093 0.5881 0.5733; 0.9244 0.6022 0.3363; 0.8170 0.5944 0.0751; 0.8628 0.3515 0.8838; 0.8767 0.3447 0.6268; 0.8659 0.3550 0.3796; 0.8854 0.3633 0.1334; 0.8941 0.0962 0.8195; 0.8182 0.0762 0.5615; 0.9357 0.0938 0.3239; 0.8220 0.0995 0.0862; 0.6236 0.9099 0.8717; 0.6437 0.8368 0.6200; 0.6234 0.8920 0.3788; 0.6354 0.8956 0.1282; 0.6096 0.6109 0.8437; 0.6735 0.6528 0.3342; 0.5707 0.6624 0.0834; 0.6108 0.3389 0.8791; 0.6196 0.3860 0.6260; 0.6234 0.3902 0.3754; 0.6389 0.4039 0.1230; 0.5907 0.1287 0.6191; 0.6781 0.1496 0.3402; 0.5797 0.1525 0.0721; 0.3654 0.8586 0.8789; 0.3895 0.8762 0.6263; 0.3710 0.8549 0.3799; 0.3859 0.8590 0.1290; 0.3743 0.6241 0.6080; 0.4284 0.5969 0.3196; 0.3297 0.5945 0.0637; 0.3699 0.3920 0.8697; 0.3659 0.3568 0.6192; 0.3541 0.3586 0.3703; 0.3875 0.3581 0.1180; 0.4271 0.1039 0.8392; 0.3280 0.1051 0.5836; 0.4285 0.0877 0.3347; 0.3202 0.0951 0.0802; 0.1127 0.8951 0.8753; 0.1431 0.8910 0.6256; 0.1231 0.8902 0.3788; 0.1383 0.8900 0.1317; 0.1897 0.6665 0.8281; 0.0841 0.6469 0.5793; 0.1835 0.6567 0.3293; 0.0729 0.6544 0.0781; 0.1086 0.3883 0.8788; 0.1191 0.3885 0.6241; 0.1101 0.3959 0.3743; 0.1375 0.3965 0.1242; 0.1765 0.1585 0.8254; 0.0686 0.1535 0.5826; 0.1791 0.1543 0.3297; 0.0743 0.1680 0.0738"}}, "notes_on_the_results": {"doubts": ["In r²SCAN, LDA and HSE06 the polar cell lies 25 to 27% of the way from the pure phase to the tetragonal phase, so its piezoelectric constants can be far from an undistorted one's.", "The methods disagree widely on the polar phase's e33, in C/m²: from 0.05 to 0.58.", "In every method the tetragonal cell has distorted with the cell's own period, and only 43% of the Hf and Zr that could have eight bonds keep them. That can halve its permittivity."]}, "run_times": ["one phase's search with PET-MAD, and its r²SCAN+rVV10 relaxations in our DFT code, 6 runs (93 atoms): 832 to 5,267 s each on 8 vCPUs (AMD EPYC).", "r²SCAN+rVV10 relaxations and responses to fields and strains, for 3 phases, in our DFT code (93 atoms): 240 s on one H200.", "the phases relaxed again in r²SCAN, in our DFT code, with steps from PET-MAD (93 atoms): 259 s on 8 vCPUs (AMD EPYC).", "r²SCAN relaxations and responses to fields and strains, for 3 phases, in our DFT code (93 atoms): 124 s on one H200.", "the phases relaxed again in PBEsol, in our DFT code, with steps from PET-MAD (93 atoms): 145 s on 8 vCPUs (AMD EPYC).", "PBEsol relaxations and responses to fields and strains, for 3 phases, in our DFT code (93 atoms): 119 s on one H200.", "the phases relaxed again in LDA, in our DFT code, with steps from PET-MAD (93 atoms): 181 s on 8 vCPUs (AMD EPYC).", "LDA relaxations and responses to fields and strains, for 3 phases, in our DFT code (93 atoms): 110 s on one H200.", "HSE06 relaxations and responses to fields and strains, for 3 phases, in our DFT code (93 atoms): 489 s on one H200."]}